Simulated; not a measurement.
{"formula": "CePtCd", "space_group": "P-62m", "property": "plasma frequency and Fermi velocity", "method": {"name": "r²SCAN", "program": "The DFT code and BoltzTraP2 26.3.1", "known_error": "In our tests on 28 metals, its plasma frequencies missed the measured ones by 13% in the median and were mostly too high, most of all in the magnets Fe and FeSn, at 1.7 and 2.6 times the measured."}, "notes": ["BoltzTraP2 interpolated the bands from 5688 irreducible k-points. The sums over the Fermi surface are at 300 K, without spin–orbit coupling. The plasma frequency is Drude's, unscreened. All electrons are taken to have one mean free path λ, which isn't calculated. Correlations that make electrons heavier are left out.", "These are the figures of the magnetic order that is given, and can change much with that order.", "Where Ce's 4f states lie at the Fermi level, their correlation can make the real velocity and plasma frequency far lower.", "The remaining notes are on the crystal's structure and ground state.", "r²SCAN leaves the 4f electron of trivalent Ce at the Fermi level, which can make an insulator a metal. A partly filled 4f shell has several states in r²SCAN, and a calculation can end in one that is up to 0.1 eV per atom above the lowest.", "r²SCAN can give a metal moments that are too large, or that the real one lacks, and can choose the wrong order."], "caution": "The crystal's structure or ground state is in some doubt; see the notes after the results.", "values": {"plasma_frequency_eV": 3.04, "rms_fermi_velocity_1e5_m_per_s": 2.77, "resistivity_times_mean_free_path_1e-16_ohm_m2": 17.1, "lowest_plasma_frequency_eV": 2.83, "highest_plasma_frequency_eV": 3.42, "resistivity_times_mean_free_path_along_best_axis_1e-16_ohm_m2": 12.9, "resistivity_times_mean_free_path_along_worst_axis_1e-16_ohm_m2": 20.5, "spin_polarisation_of_current_percent": -21}, "structure": {"cell": {"a": 7.679, "c": 4.069}, "sites": [["Ce", "3f", 0.4088, 0, 0], ["Pt", "1a", 0, 0, 0], ["Pt", "2d", "1/3", "2/3", 0.5], ["Cd", "3g", 0.7518, 0, 0.5]], "relaxed_in": "r²SCAN", "starting_structure": "a calculated one from the Materials Project"}, "ground_state": {"method": "r²SCAN", "program": "dft", "energy_above_hull_meV_per_atom": 0, "magnetic_order": "ferromagnetic", "kind_of_order_is_decided_in_this_method": false}, "notes_on_the_results": {"notes": ["The plasma frequency is 2.83 eV in the ab plane and 3.42 along c, with a root mean square of 3.04.", "The resistivity times λ is 20.5 × 10⁻¹⁶ Ω m² in the ab plane and 12.9 along c, with a harmonic mean of 17.1.", "The mean plasma frequency is 1.91 eV for the majority spin and 2.36 eV for the minority spin, which add in squares. In these sums the two spins have 0.69 and 0.38 states per eV and atom, with root-mean-square velocities of 2.16 and 3.63 × 10⁵ m/s. With one relaxation time, the current's spin polarisation is 21%, in favour of the minority spin.", "The remaining notes are on the crystal's structure and ground state.", "The magnetic order is undecided, since the lowest states are too close to rank with confidence."]}, "run_times": {"this_property": ["r²SCAN single point with band energies, 21 runs (9 atoms, 448 k-points, spin-polarised): from 17 min (bands at 104 k-points) to 34 min (bands at 514 k-points) on 16 vCPUs (AMD EPYC), summing to 7.1 h.", "BoltzTraP2, band interpolation and Boltzmann transport, 4 runs (9 atoms, 17 bands): from 6 s (104 irreducible k-points) to 27 s (2,058 irreducible k-points) on 4 vCPUs (AMD EPYC), summing to 49 s.", "BoltzTraP2, band interpolation and Boltzmann transport (9 atoms, 17 bands, 5,688 irreducible k-points): 74 s on 32 vCPUs (AMD EPYC).", "Together these used 115 vCPU-hours."]}}